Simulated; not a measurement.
{"formula": "Cu2MnTiS4", "space_group": "I-42m", "property": "orbital make-up of the electronic states", "method": {"name": "r²SCAN, with Löwdin's projections of the states", "program": "our DFT code", "known_error": "In our tests on 61 crystals, our DFT code and VASP agreed within 0.05 eV on a centre and 1 point on a share nine times in ten, but another choice of orbitals often changes a share by 10 to 60% of itself, and typically moves a centre by 0.1 eV, or by 0.3 for an early metal's d and 0.7 for a metal's p."}, "notes": ["Our DFT code projects the states on free atoms' orbitals, made orthogonal by Löwdin's method, and our own script averages over energy, so counts and shares are approximate.", "A shell's centre is the mean energy of the middle 80% of its filled states, over all its element's atoms, and its marks are the means around their 10% and 90% points. Its count includes its share of the bonds, so a formally empty shell has one too.", "Energies are from the valence-band top, and states are counted down to −12 eV, or −17 for Ti 3d and S 3p. A shell may have gaps between its marks, so its centre is a mean and needn't be a level. Weight in a distant band can pull a mark far out, and the centre too.", "The shares of the highest filled and the lowest empty state are means over any states that are degenerate with them. Those within 0.3 eV can differ, since a flatter band nearby can outweigh that state.", "The rest of the states lies in shells that aren't named, such as most elements' outer s, or in no orbital, as between the atoms. Most metals' empty p shells aren't projected on, so their neighbours' counts and shares take in part of that weight.", "The remaining notes are on the crystal's structure and ground state.", "r²SCAN can choose the wrong magnetic order, or give one to a crystal that really has none."], "caution": "The crystal's structure or ground state is in some doubt; see the notes after the results.", "values": {"filled_shells": {"Cu 3d": {"electrons_per_atom": 9.7, "centre_eV": -1.77, "lower_mark_eV": -3.8, "upper_mark_eV": -0.6}, "Mn 3d": {"electrons_per_atom": 5.3, "centre_eV": -2.96, "lower_mark_eV": -4.6, "upper_mark_eV": -1.2}, "Ti 3d": {"electrons_per_atom": 2.6, "centre_eV": -2.68, "lower_mark_eV": null, "upper_mark_eV": -0.5}, "S 3p": {"electrons_per_atom": 4.9, "centre_eV": -3.66, "lower_mark_eV": -5.1, "upper_mark_eV": -0.8}}, "shares_within_0.3_eV_of_the_valence_band_top_percent": {"Cu 3d": 45, "S 3p": 40, "Ti 3d": 6, "Mn 3d": 5, "the rest": 3}, "shares_within_0.3_eV_of_the_conduction_band_bottom_percent": {"Ti 3d": 71, "Mn 3d": 9, "S 3p": 7, "Cu 3d": 2, "the rest": 11}, "shares_of_the_highest_filled_state_percent": {"Cu 3d": 52, "S 3p": 45, "the rest": 3}, "shares_of_the_lowest_empty_state_percent": {"Ti 3d": 84, "S 3p": 1, "Cu 3d": 1, "the rest": 14}}, "structure": {"cell": {"a": 5.406, "c": 10.54}, "sites": [["Cu", "4d", 0, 0.5, 0.25], ["Mn", "2a", 0, 0, 0], ["Ti", "2b", 0, 0, 0.5], ["S", "8i", 0.2414, 0.2414, 0.3708]], "relaxed_in": "r²SCAN", "starting_structure": "a calculated one from the Alexandria database"}, "ground_state": {"method": "r²SCAN", "program": "our DFT code", "energy_above_hull_meV_per_atom": 36, "magnetic_order": "antiferromagnetic"}, "notes_on_the_results": {"notes": ["Part of Ti 3d lies far down, among the s bands, which pull its lower mark down to −7.1 eV, so that isn't given as a value.", "The remaining notes are on the crystal's structure and ground state.", "Without a U, the gap in r²SCAN of a compound with moments on an open d shell can be several times too narrow."]}, "run_times": {"this_property": ["Our DFT code, r²SCAN single point with density of states (16 atoms, 4×4×4 k-mesh, 648-point k-mesh for the density of states, spin-polarised): 63 s on 16 vCPUs (AMD EPYC)."]}}